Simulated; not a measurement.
{"formula": "Be2(BO3)(OH)·H2O", "space_group": "Cc", "property": "Bader charges", "method": {"name": "r²SCAN+rVV10, with Bader's analysis of the density", "program": "our DFT code", "known_error": "In our tests on over 100 crystals, our DFT code's and VASP's mean charges of an element differed by 0.01 e in the median, and by about 0.3 e at most, in perchlorates, where our DFT code's match a calculation with all the electrons."}, "notes": ["Sites are numbered by element in the order of the structure's list, and are given only where an element's atoms differ by 0.05 e or more.", "A Bader charge is not an oxidation state: in a salt it's usually smaller, and in an alloy it also counts how the atoms share the space.", "Our own script averages the atoms' charges, and gives any maximum of the density on a bond between two like atoms of a non-metal or metalloid to those atoms.", "The remaining notes are on the crystal's structure and ground state.", "The gap in r²SCAN+rVV10 is typically 20 to 30% too narrow, by our tests."], "values": {"mean_charges_e": {"Be": 1.76, "H": 0.64, "B": 2.43, "O": -1.57}, "charges_of_unlike_sites_e": {"H1": 0.65, "H2": 0.65, "H3": 0.6, "O1": -1.4, "O2": -1.39, "O3": -1.69, "O4": -1.69, "O5": -1.69}, "mean_basin_volumes_Å3": {"Be": 1.3, "H": 1.7, "B": 1.7, "O": 15.6}}, "structure": {"cell": {"a": 7.68, "b": 4.413, "c": 10.478, "beta": 92.2}, "sites": [["Be", "4a", 0, 0.0017, 0], ["Be", "4a", 0.161, 0.4972, 0.8968], ["H", "4a", 0.0674, 0.1748, 0.697], ["H", "4a", 0.0677, 0.2047, 0.1942], ["H", "4a", 0.2664, 0.4876, 0.7086], ["B", "4a", 0.3297, 0.0003, 0.451], ["O", "4a", 0.0106, 0.0138, 0.1577], ["O", "4a", 0.1511, 0.4848, 0.7438], ["O", "4a", 0.175, 0.1546, 0.4493], ["O", "4a", 0.33, 0.3095, 0.9546], ["O", "4a", 0.4839, 0.155, 0.4493]], "relaxed_in": "r²SCAN+rVV10", "starting_structure": "a calculated one from the Materials Project"}, "ground_state": {"method": "r²SCAN+rVV10", "program": "our DFT code", "energy_above_hull_meV_per_atom": 0, "magnetic_order": "none"}, "run_times": {"this_property": ["Our DFT code, r²SCAN+rVV10 single point with Bader charges (22 atoms, 243 k-points): 18 s on 16 vCPUs (Intel Xeon)."]}}